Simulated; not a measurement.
{"step": "SiH4* + F* → SiH3* + HF*", "face": "Mo(110)", "about": "Part of a network of reactions for the thermal atomic layer deposition of Mo on itself. The slab was cut from the crystal at rev-vdW-DF2's lattice (a = 3.149 Å), and is 6.7 Å thick, with its lowest 50% of atoms held. In rev-vdW-DF2's tests of this slab with Cl, CO and an adatom, a finer k-mesh than the energies' moved an energy of adsorption by up to 0.03 eV (1.5%), a wider cell (where the site was the same) by 0.02 eV (0.8%), and more held layers by 0.02 eV (0.9%), where the percentages are of those energies' mean size. ", "method": "Plane-wave PAW DFT in our DFT code. rev-vdW-DF2 made the structures and vibrations, from starts that learned potentials proposed, and r²SCAN+rVV10, optB88-vdW and RPBE are single points on those structures. optB88-vdW is close kin to rev-vdW-DF2, so their agreement shows little, and RPBE has no dispersion, so it binds large fragments too weakly. A star marks what is adsorbed. Each fragment is alone in its cell on a clean face, where a film that grows is crowded and rough. Energies are electronic, with no zero-point energy unless they say so. The slab is Mo64, with its lowest 32 atoms held, in a cell of 1.12 nm² by 22.5 Å, with a dipole correction. Its k-mesh is 2×2 shifted for structures and 3×3 for energies, which are extrapolated from a Gaussian smearing of 0.2 eV. Each energy had a search for lower electronic states. rev-vdW-DF2's also tested for a magnet, and the other methods have spin only where it found one. Reactants and products are each at their lowest found, and apart, from runs that aren't among those timed here. For a metal complex that any cycle doses, a whole silane, H2, O2, O3 and N2O, that is only among the forms in which it lands from the gas.", "search": "The learned potential PET-MAD began 36 scans and 80 guesses with the bonds half made, and refined the lowest.", "known_errors": ["Against 9 binding energies of H, O and small molecules on Ru, Rh and Ir, derived from measurements, the mean absolute error was 0.33 eV (29% of the mean size) in rev-vdW-DF2, 0.49 (43%) in r²SCAN+rVV10, 0.33 (29%) in optB88-vdW and 0.29 (25%) in RPBE. In rev-vdW-DF2, all of them were too strong. RPBE's error is mostly that of NH₃ and two alkanes, which it binds too weakly or not at all. In rev-vdW-DF2, 7 differences between them of over 0.2 eV (0.61 on average) were 25% off, and 100% had the right sign. So rev-vdW-DF2 missed our pass mark (0.2 eV and 25%, with differences under 50% off and 85% right in sign). Trends between faces are barely tested. No measured case had a halogen, a precursor or a large ligand, or was on Mo or a compound.", "A random 162 steps were searched again on PET-MAD alone, about three times as hard and from another seed. In rev-vdW-DF2 its top was over 0.1 eV lower (about 14% of a typical barrier) in 24, and that much higher in 11. Only 10 of the lower ones were converged saddles that lead to the products, and those were at most 0.5 eV lower.", "As a test of the program alone, VASP made r²SCAN+rVV10 single points on the same structures for 1099 steps of smaller fragments without spin. Its barriers differed from our DFT code's by a mean 0.004 eV (0.6% of their mean size), and by at most 0.03."], "outcome": "Its barrier is unknown, which doesn't show that the step is slow. The search with the potential found no path from these reactants to these products.", "reaction_energy_eV": {"rev-vdW-DF2": 1.31, "r²SCAN+rVV10": 1.49, "optB88-vdW": 1.37, "RPBE": 1.1, "range": "0.39 eV, 30% of their mean size (0.18 eV without RPBE)", "signs": "agree"}, "run_times": ["a search for a fragment's poses with the learned potential PET-MAD (69 atoms): 153 s on 16 vCPUs (AMD EPYC).", "a search for a step's saddles with the learned potential PET-MAD (70 atoms): 814 s on 16 vCPUs (AMD EPYC)."]}